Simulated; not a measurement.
{"formula": "CaCu2Al5", "space_group": "Immm", "property": "plasma frequency and Fermi velocity", "method": {"name": "r²SCAN", "program": "The DFT code and BoltzTraP2 26.3.1", "known_error": "In our tests on 28 metals, its plasma frequencies missed the measured ones by 13% in the median and were mostly too high, most of all in the magnets Fe and FeSn, at 1.7 and 2.6 times the measured."}, "notes": ["BoltzTraP2 interpolated the bands from 268 irreducible k-points. The sums over the Fermi surface are at 300 K, without spin–orbit coupling. The plasma frequency is Drude's, unscreened. All electrons are taken to have one mean free path λ, which isn't calculated. Correlations that make electrons heavier are left out."], "values": {"plasma_frequency_eV": 5.21, "rms_fermi_velocity_1e5_m_per_s": 8.28, "resistivity_times_mean_free_path_1e-16_ohm_m2": 16.2, "lowest_plasma_frequency_eV": 4.58, "highest_plasma_frequency_eV": 6.17, "resistivity_times_mean_free_path_along_best_axis_1e-16_ohm_m2": 12.1, "resistivity_times_mean_free_path_along_worst_axis_1e-16_ohm_m2": 19.7}, "structure": {"cell": {"a": 3.956, "b": 7.225, "c": 9.585}, "sites": [["Ca", "2a", 0, 0, 0], ["Cu", "4j", 0.5, 0, 0.2519], ["Al", "2d", 0.5, 0, 0.5], ["Al", "8l", 0, 0.1872, 0.3463]], "relaxed_in": "r²SCAN", "starting_structure": "a calculated one from the Alexandria database"}, "ground_state": {"method": "r²SCAN", "program": "dft", "energy_above_hull_meV_per_atom": 0, "magnetic_order": "none"}, "notes_on_the_results": {"notes": ["The plasma frequency is 6.17 eV along a, 4.74 along b and 4.58 along c, with a root mean square of 5.21. On their own k-mesh, these sums have 0.26 states per eV and atom at the Fermi level.", "The resistivity times λ is 12.1 × 10⁻¹⁶ Ω m² along a, 19.4 along c and 19.7 along b, with a harmonic mean of 16.2."]}, "run_times": {"this_property": ["r²SCAN single point with band energies (8 atoms, 320 k-points, bands at 98 k-points): 15 s on 4 vCPUs (AMD EPYC).", "r²SCAN single point with band energies, 2 runs (8 atoms, 320 k-points): 8 s (bands at 268 k-points) and 11 s (bands at 320 k-points) on 16 vCPUs (AMD EPYC).", "BoltzTraP2, band interpolation and Boltzmann transport, 2 runs (8 atoms, 4 bands): 11 s (268 irreducible k-points) and 12 s (98 irreducible k-points) on 4 vCPUs (AMD EPYC).", "Together these used 7.6 vCPU-minutes."]}}